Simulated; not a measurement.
{"formula": "V2CuZn", "space_group": "Pmma", "property": "electric field gradients and quadrupole couplings", "method": {"name": "r²SCAN", "program": "dft", "known_error": "In our tests on 74 crystals, 83 quadrupole couplings of various elements lay typically 10% from the measured ones, and within 25% four times in five, though small ones can be far off."}, "notes": ["The gradients are for atoms at rest. Vzz is the tensor's principal value of largest size. A coupling is the size of eQVzz/h, for the isotope's tabulated quadrupole moment Q (Stone, IAEA, INDC(NDS)-0833, 2021). A site's number counts its element's sites in the structure's order."], "caution": "Some of these results are doubtful; see the notes after them.", "structure": {"cell": {"a": 3.199, "b": 3.87, "c": 8.314}, "sites": [["V", "2e", 0.25, 0, 0.1253], ["V", "2f", 0.25, 0.5, 0.8783], ["Cu", "2e", 0.25, 0, 0.6227], ["Zn", "2f", 0.25, 0.5, 0.3784]], "relaxed_in": "r²SCAN", "starting_structure": "a calculated one from the Alexandria database"}, "values": {"sites": {"V1": {"Vzz_1e21_V_per_m2": -2.1, "asymmetry": 0.11, "isotope": "51V", "quadrupole_coupling_size_MHz": 2.64, "highest_NQR_line_MHz": 0.565}, "V2": {"Vzz_1e21_V_per_m2": -1.88, "asymmetry": 0.14, "isotope": "51V", "quadrupole_coupling_size_MHz": 2.36, "highest_NQR_line_MHz": 0.505}, "Cu": {"Vzz_1e21_V_per_m2": -3.1, "asymmetry": 0.14, "Vzz_axis": "along c", "isotope": "63Cu", "quadrupole_coupling_size_MHz": 16.5, "highest_NQR_line_MHz": 8.27}, "Zn": {"Vzz_1e21_V_per_m2": 2.68, "asymmetry": 0.88, "isotope": "67Zn", "quadrupole_coupling_size_MHz": 7.91, "highest_NQR_line_MHz": 2.13}}}, "ground_state": {"method": "r²SCAN", "program": "dft", "energy_above_hull_meV_per_atom": 5, "magnetic_order": "none"}, "notes_on_the_results": {"notes": ["By Löwdin's projections, Cu's d orbitals hold 9.75 electrons, and dxy + dx²−y² − (dxz + dyz)/2 − dz² is +0.02, with z along the axis of Vzz. These counts move charge from anions to cations, so they compare only between sites with like neighbours, and to about 0.03 electron. A positive imbalance makes Vzz more positive, but uneven p orbitals, which aren't counted, often outweigh it.", "At V1, V2 and Zn, a coarser mesh of k-points may change the gradient by up to a quarter, or by 0.04 × 10²¹ V/m² where it is small.", "Where the asymmetry is near 1, Vzz's sign and axis say little."]}, "run_times": {"this_property": ["r²SCAN single point with electric field gradients, 2 runs (8 atoms): 15 s (1,800 k-points) and 25 s (3,780 k-points) on 16 vCPUs (AMD EPYC).", "r²SCAN single point (8 atoms, 792 k-points): 42 s on 4 vCPUs (AMD EPYC).", "Together these used 13 vCPU-minutes."]}}